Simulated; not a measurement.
{"formula": "Ba2Eu3Si7", "space_group": "P-62m", "property": "altermagnetism and spin splitting", "method": {"name": "r²SCAN", "program": "dft", "known_error": "Its classing of a given order agreed with a second analysis for all 137 antiferromagnets in our tests, so it is as sure as the calculated order and structure."}, "notes": ["These values belong to the calculated collinear order, which may well not be the real one, and another order would have others.", "The remaining notes are on the crystal's structure and ground state.", "r²SCAN puts Eu's filled 4f levels too high, which narrows the gap of a compound of divalent Eu or closes it, and its volume can be 5% too small.", "r²SCAN can choose the wrong magnetic order in a metal."], "structure": {"cell": {"a": 9.246, "c": 4.113}, "sites": [["Ba", "2c", "1/3", "2/3", 0], ["Eu", "3g", 0.2529, 0, 0.5], ["Si", "1a", 0, 0, 0], ["Si", "3f", 0.7426, 0, 0], ["Si", "3g", 0.6015, 0, 0.5]], "relaxed_in": "r²SCAN", "starting_structure": "a calculated one from the Materials Project"}, "values": {"is_altermagnet": false, "largest_spin_moment_within_a_sphere_μB": 6.77}, "ground_state": {"method": "r²SCAN", "program": "dft", "energy_above_hull_meV_per_atom": 0, "magnetic_order": "antiferromagnetic"}, "notes_on_the_results": {"notes": ["In the calculated order, spins are parallel out to 4.05 Å, and opposed in all of the Eu–Eu pairs at 4.11 Å and in all at 5.77 Å. The real crystal's pattern can be another.", "It isn't an altermagnet, since a translation takes one spin's atoms to the other's, which makes the two spins' bands the same at every k-point. None of the orders that were searched is one."]}}